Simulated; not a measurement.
{"formula": "AgNi3(HPO4)2(PO4)", "space_group": "C2/c", "property": "orbital make-up of the electronic states", "method": {"name": "r²SCAN+U (U = 2.4 eV on Ni), with Löwdin's projections of the states", "program": "our DFT code", "known_error": "In our tests on eleven compounds of Cr to Ni, VASP's U, which acts on other orbitals than our DFT code's, gave the d states 1 to 9 points more of the valence edge, in one made the lowest empty state another band's, and moved the d states' centre up by up to 0.4 eV and the anion's p down by up to 0.6 in the five where those were compared, while another choice of orbitals often changes a share by 10 to 60% of itself."}, "notes": ["Our DFT code projects the states on free atoms' orbitals, made orthogonal by Löwdin's method, and our own script averages over energy, so counts and shares are approximate.", "A shell's centre is the mean energy of the middle 80% of its filled states, over all its element's atoms, and its marks are the means around their 10% and 90% points. Its count includes its share of the bonds, so a formally empty shell has one too.", "Energies are from the valence-band top, and states are counted down to −12 eV. A shell may have gaps between its marks, so its centre is a mean and needn't be a level. Weight in a distant band can pull a mark far out, and the centre too.", "The U lowers the filled states of the shell that it acts on and raises the empty ones, so these figures depend on its size.", "The shares of the highest filled and the lowest empty state are means over any states that are degenerate with them. Those within 0.3 eV can differ, since a flatter band nearby can outweigh that state.", "The rest of the states lies in shells that aren't named, such as most elements' outer s, or in no orbital, as between the atoms. Most metals' empty p shells aren't projected on, so their neighbours' counts and shares take in part of that weight.", "The remaining notes are on the crystal's structure and ground state.", "In our tests on oxides of divalent Mn or Ni, the gap in r²SCAN with a U was mostly too narrow, by up to 1.8 eV.", "r²SCAN+U can choose the wrong magnetic order, or give one to a crystal that really has none."], "caution": "Some of these results are doubtful; see the notes after them.", "structure": {"cell": {"a": 11.81, "b": 12.11, "c": 6.454, "beta": 113.85}, "sites": [["Ag", "4e", 0, 0.041, 0.25], ["Ni", "4e", 0, 0.7256, 0.25], ["Ni", "8f", 0.2121, 0.1631, 0.6225], ["H", "8f", 0.1144, 0.4898, 0.8093], ["P", "4e", 0, 0.318, 0.25], ["P", "8f", 0.2212, 0.1127, 0.1129], ["O", "8f", 0.0354, 0.2433, 0.4637], ["O", "8f", 0.1083, 0.3931, 0.266], ["O", "8f", 0.1374, 0.4059, 0.8435], ["O", "8f", 0.1572, 0.173, 0.8864], ["O", "8f", 0.1623, 0.0004, 0.6042], ["O", "8f", 0.2179, 0.181, 0.3089]], "relaxed_in": "r²SCAN+U (U = 2.4 eV on Ni)", "starting_structure": "a measured one from the Crystallography Open Database"}, "values": {"filled_shells": {"Ag 4d": {"electrons_per_atom": 9.9, "centre_eV": -1.23, "lower_mark_eV": -3.2, "upper_mark_eV": -0.3}, "Ni 3d": {"electrons_per_atom": 8.2, "centre_eV": -3.06, "lower_mark_eV": -5.8, "upper_mark_eV": -1.4}, "H 1s": {"electrons_per_atom": 0.4, "centre_eV": -8.64, "lower_mark_eV": -10.1, "upper_mark_eV": -5.2}, "P 3p": {"electrons_per_atom": 1.1, "centre_eV": -6.22, "lower_mark_eV": -8.1, "upper_mark_eV": -3.0}, "O 2p": {"electrons_per_atom": 5.1, "centre_eV": -4.05, "lower_mark_eV": -7.8, "upper_mark_eV": -1.2}}, "shares_within_0.3_eV_of_the_valence_band_top_percent": {"Ag 4d": 61, "O 2p": 33, "Ni 3d": 3, "P 3p": 1, "the rest": 2}, "shares_within_0.3_eV_of_the_conduction_band_bottom_percent": {"Ni 3d": 88, "O 2p": 7, "P 3p": 1, "the rest": 4}, "shares_of_the_highest_filled_state_percent": {"Ag 4d": 61, "O 2p": 33, "Ni 3d": 2, "P 3p": 1, "the rest": 3}, "shares_of_the_lowest_empty_state_percent": {"Ni 3d": 88, "O 2p": 5, "P 3p": 1, "the rest": 5}, "other_spins_edge_below_the_valence_band_top_eV": 0.02, "other_spins_edge_above_the_conduction_band_bottom_eV": 0.35, "top_and_bottom_have_opposite_spins": true}, "ground_state": {"method": "r²SCAN+U", "program": "our DFT code", "energy_above_hull_meV_per_atom": 0, "magnetic_order": "ferrimagnetic", "kind_of_order_is_decided_in_this_method": false}, "notes_on_the_results": {"notes": ["What a shell has below the lowest energy that is counted, as in the 2s bands of N, O and F, is left out, so its count can be short. That limit may run through a band here, so the marks and centres of H 1s may depend on it.", "The remaining notes are on the crystal's structure and ground state.", "The magnetic order is undecided, since the lowest states are too close to rank with confidence.", "The gap depends on the order: in r²SCAN+U and on the same k-points, another state, with opposed spins and no net moment, has a gap that is 0.06 eV wider."]}, "run_times": {"this_property": ["Our DFT code, r²SCAN+U single point with density of states (42 atoms, 45 k-points, 490-point k-mesh for the density of states, spin-polarised): 5.6 min on 16 vCPUs (AMD EPYC)."]}}